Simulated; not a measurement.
{"formula": "CaIrO3", "space_group": "R-3", "property": "relaxed structure and formation energy", "method": {"name": "r²SCAN", "program": "Our DFT code, and our DFT code for spin–orbit coupling, in r²SCAN's locally collinear form", "known_error": "On oxides and halides in our tests, it missed measured formation enthalpies by 0.07 eV per atom and volumes by 1% on average. Its competing phases and elements may have used any of our builds. Put on one zero, their energies agreed within 0.13 meV per atom in nine of ten, but about one magnetic run in fifty ended in another state."}, "notes": ["A learned potential took the relaxation's first steps, and DFT finished it. No distortion of lower symmetry was looked for, except any that an order of spins or orbitals brings, so the crystal may be unstable against one.", "The values with spin–orbit coupling rest on a further run, with no atom moved and the spins started along c. All the others leave it out. In our tests on six compounds, our DFT code and VASP differed by 0.01 eV per atom on average in the coupling's effect on the formation energy.", "The hull is built from a list of measured and predicted phases of these elements, in the same method. Most of those were relaxed by a learned potential and then loosely by DFT, which in a few left the potential's cell as it was.", "In our tests the cohesive energies of 22 transition metals missed by 0.4 eV per atom on average, and a compound carries its elements' errors in proportion.", "The formation energy is relative to fcc Ca, fcc Ir and O₂ molecules.", "Its two gaps alone don't show whether spin–orbit coupling has inverted the bands.", "Without a U, r²SCAN can turn an insulating oxide or halide with moments into a metal.", "The magnetic orders were compared without spin–orbit coupling, which is strong on Ir, and can change which is lowest.", "r²SCAN can give a metal moments that are too large, or that the real one lacks, and can choose the wrong order."], "caution": "Some of these results are doubtful; see the notes after them.", "structure": {"cell": {"a": 5.456, "c": 14.7}, "sites": [["Ca", "6c", 0, 0, 0.1366], ["Ir", "6c", 0, 0, 0.3386], ["O", "18f", 0.014, 0.384, 0.9271]], "relaxed_in": "r²SCAN", "before_relaxation": {"source": "a calculated one from the Open Quantum Materials Database", "space_group": "R-3", "cell": {"a": 5.472, "c": 14.632}, "sites": [["Ca", "6c", 0, 0, 0.1363], ["Ir", "6c", 0, 0, 0.339], ["O", "18f", 0.0141, 0.3824, 0.9261]]}}, "values": {"formation_energy_eV_per_atom": -1.79, "energy_above_hull_meV_per_atom": 110, "cohesive_energy_eV_per_atom": 5.34, "band_gap_eV": 0.0, "states_at_fermi_level_per_eV_per_atom": 0.08, "unenhanced_sommerfeld_coefficient_mJ_per_K2_per_mol_of_atoms": 0.19, "density_g_per_cm3": 7.37, "volume_Å3_per_atom": 12.63, "magnetic_order": "antiferromagnetic", "kind_of_order_is_decided_in_this_method": false, "net_moment_μB_per_formula_unit": 0.0, "formation_energy_with_spin_orbit_eV_per_atom": -1.822, "band_gap_with_spin_orbit_eV": 0.15, "dimensions_of_bonding": 3, "is_polar": false, "nearest_neighbours_Å": {"Ir–O": 2.01, "Ca–O": 2.26}, "neighbours": {"Ca": "6 O (3 at 2.26 and 3 at 2.46 Å) [CaO₆ octahedron, angles 71 to 104°]", "Ir": "6 O (3 at 2.01 and 3 at 2.03 Å) [IrO₆ octahedron, angles 78 to 98°]", "O": "2 Ir at 2.01 and 2.03 Å (102° apart) and 2 Ca at 2.26 and 2.46 Å"}, "shortest_distances_of_other_pairs_Å": {"Ca–Ir": 2.97, "Ir–Ir": 3.15, "Ca–Ca": 3.27}, "lowest_mixture_of_other_formulas": [{"formula": "Ca5Ir3O12", "space_group": "P-62m", "share_of_atoms": 0.8, "formation_energy_eV_per_atom": -2.159, "structure_is_from": "OQMD"}, {"formula": "IrO2", "space_group": "P4_2/mnm", "share_of_atoms": 0.18, "formation_energy_eV_per_atom": -0.949, "structure_is_from": "the Materials Project"}, {"formula": "Ir", "share_of_atoms": 0.02}], "energy_above_that_mixture_meV_per_atom": 108}, "measured": ["Measured on CaIrO3 (post-perovskite, Cmcm): band gap 0.34 eV (resistivity).", "Measured on CaIrO3 (Cmcm): saturation moment per atom 0.008 μB (polycrystal, 5 K, SQUID magnetometry).", "Measured on CaIrO3 (Cmcm): volume 11.34 Å³/atom (diffraction).", "Measured on CaIrO3 (Cmcm): volume 11.31 Å³/atom (205 K, diffraction)."], "notes_on_the_results": {"notes": ["The states at the Fermi level are averaged over about 0.1 eV. Its bands overlap so little that this average may be what gives it most of them, so they and the Sommerfeld coefficient are only rough.", "Through its 6 O, Ca shares a face with 1 Ir, edges with 3 Ca, and corners with 9 Ir. Through its 6 O, Ir shares a face with 1 Ca, edges with 3 Ir, and corners with 9 Ca.", "The crystal lies 110 meV per atom above another structure of this formula, a measured one (COD 9010357) in space group Cmcm. That structure has a formation energy of −1.900 eV per atom and 11.3 Å³ per atom, and is listed with 10 atoms in its primitive cell. On its own mesh of k-points, that structure's gap is zero in r²SCAN (a full calculation may find another magnetic order, and a gap that differs by about 1 eV).", "The magnetic order is undecided, since the lowest states are too close to rank with confidence.", "The Ir ions lie on a symmetry axis and, by a rough count from the net moment, may have their d level partly filled, and no run started from a Jahn–Teller distortion that alternates from ion to ion. So r²SCAN could have missed a gap that needs such a distortion, or an order of the orbitals or charges.", "Any gap is under 0.05 eV, as the valence and conduction bands touch or nearly do.", "The run with the coupling has a gap of 0.15 eV, and the ground state has none without it, where one under 0.05 eV counts as none.", "With spin–orbit coupling, Ir's spin density can point many ways within each atom, and r²SCAN has no unique form for that. The run with it takes the locally collinear form, which follows the spin's direction at each point. The gap and Ir's spin can depend strongly on that choice, and on the code. The projected form, which is our DFT code's default and takes only the spin along one axis, tends to give narrower gaps, and the multicollinear form wider ones. None is known to be the most accurate. We haven't tested this form's energies or densities of states against another code."]}, "run_times": {"relaxation_and_ground_state": ["The learned potential PET-MAD, first guess at the structure, which DFT may not use (10 atoms): 13 s on 4 vCPUs (Intel Xeon).", "Our DFT code, r²SCAN single point, 3 runs (10 atoms): from 8 s (6×6×6 k-mesh, light settings) to 13 s (6×6×6 k-mesh, spin-polarised, light settings) on 4 vCPUs (AMD EPYC), summing to 30 s.", "Our DFT code, r²SCAN single point, 12 runs (spin-polarised): from 4 s (20 atoms, 108 k-points, light settings) to 59 s (40 atoms, 128 k-points, light settings) on 16 vCPUs (AMD EPYC), summing to 3.2 min.", "Our DFT code, r²SCAN relaxation, 2 runs (spin-polarised): 14 s (10 atoms, 7×7×7 k-mesh, 6 steps) and 52 s (20 atoms, 168 k-points, 9 steps) on 16 vCPUs (AMD EPYC).", "Our DFT code, r²SCAN single point (10 atoms, 6×6×6 k-mesh, spin-polarised, light settings): 61 s on 4 vCPUs (AMD EPYC).", "Our DFT code, r²SCAN single point with band energies, 3 runs (20 atoms, 392 k-points, spin-polarised): from 16 s (bands at 18 k-points) to 36 s (bands at 149 k-points) on 16 vCPUs (AMD EPYC), summing to 74 s.", "Our DFT code, r²SCAN single point with band energies (20 atoms, 81 k-points, bands at 10 k-points, with the density of states on a finer mesh, spin-polarised): 25 s on 16 vCPUs (Intel Xeon).", "Our DFT code, r²SCAN+SOC single point with band energies (20 atoms, 81 k-points, bands at 10 k-points, with a search for the band edges over many further k-points, with the density of states on a finer mesh): 2.4 min on 16 vCPUs (Intel Xeon).", "Together these used 2.3 vCPU-hours."]}}